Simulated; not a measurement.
{"formula": "MnCo2", "space_group": "Cmmm", "property": "electric field gradients and quadrupole couplings", "method": {"name": "r²SCAN", "program": "dft", "known_error": "In our tests on 74 crystals, none a known magnet or with a U, 83 quadrupole couplings lay typically 10% from the measured ones, but small ones can be far off, and in four salts with nearly degenerate d orbitals Fe's Mössbauer splittings were mostly 1.6 to 3 times too large."}, "notes": ["The gradients are for atoms at rest. Vzz is the tensor's principal value of largest size. A coupling is the size of eQVzz/h, for the isotope's tabulated quadrupole moment Q (Stone, IAEA, INDC(NDS)-0833, 2021). A site's number counts its element's sites in the structure's order.", "The gradients are those of the magnetic state, whose order, uneven filling of the orbitals or slight distortion can give a site a gradient or an asymmetry that the structure's symmetry forbids. Where it makes a site's atoms differ, the largest is given. An NQR line leaves out the hyperfine field of that order, which would split it.", "The remaining notes are on the crystal's structure and ground state.", "r²SCAN can give a metal moments that are too large, or that the real one lacks, and can choose the wrong order.", "r²SCAN's large moments on Mn made several metals' volumes over 5% too large in our tests."], "caution": "Some of these results are doubtful; see the notes after them.", "structure": {"cell": {"a": 4.044, "b": 12.132, "c": 2.847}, "sites": [["Mn", "4i", 0, 0.331, 0], ["Co", "2a", 0, 0, 0], ["Co", "2c", 0.5, 0, 0.5], ["Co", "4j", 0, 0.16, 0.5]], "relaxed_in": "r²SCAN", "starting_structure": "a calculated one from the Alexandria database"}, "values": {"sites": {"Mn": {"Vzz_1e21_V_per_m2": 0.55, "asymmetry": 0.67, "isotope": "55Mn", "quadrupole_coupling_size_MHz": 4.4, "highest_NQR_line_MHz": 1.23}, "Co1": {"Vzz_1e21_V_per_m2": 1.82, "asymmetry": 0.12, "Vzz_axis": "along c", "isotope": "59Co", "quadrupole_coupling_size_MHz": 18.5, "highest_NQR_line_MHz": 3.96}, "Co2": {"Vzz_1e21_V_per_m2": -4.28, "asymmetry": 0.4, "Vzz_axis": "along b", "isotope": "59Co", "quadrupole_coupling_size_MHz": 43.4, "highest_NQR_line_MHz": 9.16}, "Co3": {"Vzz_1e21_V_per_m2": 2.22, "asymmetry": 0.59, "Vzz_axis": "along b", "isotope": "59Co", "quadrupole_coupling_size_MHz": 22.5, "highest_NQR_line_MHz": 4.65}}}, "ground_state": {"method": "r²SCAN", "program": "dft", "energy_above_hull_meV_per_atom": 0, "magnetic_order": "ferromagnetic"}, "notes_on_the_results": {"notes": ["By Löwdin's projections, Co1's d orbitals hold 7.66 electrons, and dxy + dx²−y² − (dxz + dyz)/2 − dz² is +0.02, with z along the axis of Vzz; Co2's d orbitals hold 7.76 electrons, and dxy + dx²−y² − (dxz + dyz)/2 − dz² is −0.17, with z along the axis of Vzz; Co3's d orbitals hold 7.82 electrons, and dxy + dx²−y² − (dxz + dyz)/2 − dz² is +0.08, with z along the axis of Vzz. These counts move charge from anions to cations, so they compare only between sites with like neighbours, and to about 0.03 electron. A positive imbalance makes Vzz more positive, but uneven p orbitals, which aren't counted, often outweigh it.", "At Mn, a coarser mesh of k-points may change the gradient by up to a quarter, or by 0.04 × 10²¹ V/m² where it is small.", "The remaining notes are on the crystal's structure and ground state.", "The crystal's relaxation moved far from the starting structure."]}, "run_times": {"this_property": ["r²SCAN single point with electric field gradients, 2 runs (6 atoms, spin-polarised): 53 s (2,688 k-points) and 1.9 min (5,700 k-points) on 16 vCPUs (Intel Xeon).", "r²SCAN single point (6 atoms, 1,188 k-points, spin-polarised): 2.1 min on 4 vCPUs (Intel Xeon).", "Together these used 53 vCPU-minutes."]}}